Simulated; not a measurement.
{"formula": "Sr5Cr5O14", "space_group": "R-3m", "property": "plasma frequency and Fermi velocity", "method": {"name": "r²SCAN+U (U = 1 eV on Cr)", "program": "The DFT code and BoltzTraP2 26.3.1", "known_error": "In our tests on 28 metals, its plasma frequencies missed the measured ones by 13% in the median and were mostly too high, most of all in the magnets Fe and FeSn, at 1.7 and 2.6 times the measured."}, "notes": ["BoltzTraP2 interpolated the bands from 264 irreducible k-points. The sums over the Fermi surface are at 300 K, without spin–orbit coupling. The plasma frequency is Drude's, unscreened. All electrons are taken to have one mean free path λ, which isn't calculated. Correlations that make electrons heavier are left out.", "These figures depend on the U, and this method can leave a real Mott insulator metallic.", "These are the figures of the magnetic order that is given, and can change much with that order.", "The remaining notes are on the crystal's structure and ground state.", "r²SCAN+U can choose the wrong magnetic order, or give one to a crystal that really has none."], "caution": "The crystal's structure or ground state is in some doubt; see the notes after the results.", "values": {"plasma_frequency_eV": 0.64, "rms_fermi_velocity_1e5_m_per_s": 0.67, "resistivity_times_mean_free_path_1e-16_ohm_m2": 89.3, "lowest_plasma_frequency_eV": 0.44, "highest_plasma_frequency_eV": 0.72, "resistivity_times_mean_free_path_along_best_axis_1e-16_ohm_m2": 72.9, "resistivity_times_mean_free_path_along_worst_axis_1e-16_ohm_m2": 162, "spin_polarisation_of_current_percent": 100}, "structure": {"cell": {"a": 5.503, "c": 34.543}, "sites": [["Sr", "3a", 0, 0, 0], ["Sr", "6c", 0, 0, 0.1929], ["Sr", "6c", 0, 0, 0.4098], ["Cr", "3b", 0, 0, 0.5], ["Cr", "6c", 0, 0, 0.1015], ["Cr", "6c", 0, 0, 0.2901], ["O", "6c", 0, 0, 0.3389], ["O", "18h", 0.1643, 0.8357, 0.9369], ["O", "18h", 0.1663, 0.8337, 0.133]], "relaxed_in": "r²SCAN+U (U = 1 eV on Cr)", "starting_structure": "a calculated one from the Materials Cloud three-dimensional crystals database, as copied in the data set Massive Atomic Diversity"}, "ground_state": {"method": "r²SCAN+U", "program": "dft", "energy_above_hull_meV_per_atom": 19, "magnetic_order": "ferrimagnetic", "kind_of_order_is_decided_in_this_method": false}, "notes_on_the_results": {"notes": ["The plasma frequency is 0.72 eV in the ab plane and 0.44 along c, with a root mean square of 0.64.", "The resistivity times λ is 72.9 × 10⁻¹⁶ Ω m² in the ab plane and 162 along c, with a harmonic mean of 89.3.", "The mean plasma frequency is 0.64 eV for the spin of the positive moments and 0.01 eV for the spin of the negative moments, which add in squares. In these sums the two spins have 0.44 and 0.00 states per eV and atom. With one relaxation time, the current's spin polarisation is 100%, in favour of the spin of the positive moments.", "The remaining notes are on the crystal's structure and ground state.", "The ground state's Fermi level lies about 0.1 eV below a gap of about 1.8 eV, with 1 hole between them for every 24 atoms. A functional without exact exchange, or a high symmetry, can spread out a carrier that the real crystal traps.", "The crystal comes out as a metal with its U, which suits insulators: a U favours moments, and an order of charges or orbitals that would open a gap can be missed."]}, "run_times": {"this_property": ["r²SCAN+U single point with band energies, 5 runs (24 atoms, 392 k-points, spin-polarised): from 30 s (bands at 80 k-points) to 84 s (bands at 320 k-points) on 16 vCPUs, summing to 5.0 min.", "BoltzTraP2, band interpolation and Boltzmann transport, 3 runs (24 atoms): from 3 s (9 bands, 42 irreducible k-points) to 3 s (10 bands, 264 irreducible k-points) on 4 vCPUs (Intel Xeon), summing to 9 s.", "Together these used 80 vCPU-minutes."]}}